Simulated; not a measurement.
{"subject": "Diffusion of Ta along the coincidence interface of Mo(110) with Si-terminated 3C-SiC(111)", "series": ["Solutes and the host's own atoms diffusing along the coincidence interface of Mo(110) with Si-terminated 3C-SiC(111), in which the moving element changes", "Diffusion of Ta along interfaces of Mo (bcc), in which the liner or cap changes"], "method": "Plane-wave PAW r²SCAN, at a cutoff of 450 eV, with no spin–orbit coupling, zero-point energy, tunnelling or entropy. The periodic cell has 150 sites and one defect, 8.2 Å from its images. Its size is fixed, as are the atoms at its second interface, 13.0 Å away through the Mo and 10.1 Å on the other side. The perfect crystal's cell has 128 sites, and meshes that are about as dense. A learned potential proposed the defect's forms and the hops between them, some of several atoms at once, from 4.5 Å into the Mo, where heights are negative, to 1.0 Å beyond the interface. The guest wasn't tried on the sites of the SiC or inside that, where it may lie lower. An optimiser of ours then relaxed on r²SCAN's forces the forms that might be lowest, and the forms and saddles of the lowest routes, aiming at 0.03 eV/Å, on 5 k-points and with a Gaussian smearing of 0.25 eV. Those runs had no spin. It passed by those of the host's hops that the potential, corrected by the case's DFT results, put about 0.3 eV or more under their route's top. Hops in which atoms pass from site to site in a ring round the cell were left out. Each relaxed hop was traced from end to end, in steps that move no atom by more than about 1 Å, so a short one may have no points but its ends and its top. No frequencies were calculated. Each energy is a single point on 30 k-points, with a search for lower electronic states, extrapolated from a smearing of 0.15 eV. There the program solves a few k-points and interpolates to the rest, and the search's trials take a coarser mesh. The other methods are such single points on r²SCAN's deciding structures, on 30 k-points, scaled to their own volume of Mo: PBEsol (390 eV, lengths × 0.9932) and RPBE (390 eV, lengths × 1.008). Lengths, charges and moments are r²SCAN's. A route is a chain of hops that carries Ta on without end, at least partly along the named direction, and its migration barrier is its highest point over that defect's lowest form. A guest and its vacancy or extra atom travel together, within about half the cell's width, so routes on which they part are left out. Each activation energy counts from the lowest state in its own cell, so where the interface binds the mover it can have a higher one than the crystal and still carry more. An activation energy adds the cost of forming that defect from the lowest state of Ta in the same cell, with the host's atoms taken from or given to the perfect crystal.", "known_errors": "In random cases without a gap, a second search, twice as hard and on another potential, changed the easiest direction's value by 0.03 eV on average (2% of the mean value), and by over 0.1 eV in 4 of 32, and the other direction's by 0.02 eV on average (1% of the mean value), and by over 0.1 eV in 3 of 32. In tests, mostly of metals' grain boundaries, a new search in a cell of about twice the area changed the easiest direction's value by 0.15 eV on average (8% of the mean value), and by over 0.1 eV in 7 of 12, and the other direction's by 0.13 eV on average (6% of the mean value), and by over 0.1 eV in 3 of 11. One ordered boundary or interface at 0 K isn't a real one, which is more disordered and has many routes.", "lab_check": "This sort missed its lab check, of activation energies along wires' interfaces. Differences between liners or caps were off by 0.39 eV, or 128% of their measured size. Real liners and caps are often amorphous, and ours are crystals.", "clean_interface": {"method": "r²SCAN", "surface_cells_of_wire_and_partner": [6, 5], "angle_between_their_shortest_lattice_vectors_deg": 19.5, "wire_strain_percent": 0, "partner_principal_strains_percent": [2.3, 0.2], "wire_thickness_A": 13.0, "partner_thickness_A": 10.2, "wire_atoms_in_a_full_layer": 12, "wire_atoms_added_at_the_interface": -2, "wires_outer_layers": [{"atoms": 10, "spacing_from_the_partners_first_layer_A": 1.9}], "pairs_across_the_interface": {"Mo-C": {"shortest_A": 2.52, "within_2.76_A": {"pairs_per_nm2": 11.9, "mean_A": 2.53}}, "Mo-Si": {"shortest_A": 2.52, "within_3.18_A": {"pairs_per_nm2": 35.6, "mean_A": 2.62}}}, "work_of_separation_J_m2": 4.15, "parted_face": "The faces keep the interface's own arrangement or number of atoms, so they aren't both perfect.", "work_of_adhesion_against_a_perfect_face_J_m2": 3.71, "work_of_parting_one_layer_within_the_wire_J_m2": 5.89, "found_by": "learned potentials' searches over translations and the number of the wire's atoms, with the lowest forms relaxed in r²SCAN. The orientation and termination were chosen, and the interface was kept sharp."}, "doubts": ["Some of these results are doubtful; see the notes after them."], "in_the_perfect_crystal": [{"defect": "Ta on a site", "searched": {"PET-MAD": {"starts": 5, "forms": 1}, "r²SCAN": {"forms": 1}}, "forms": [{"form": "A", "Ta": {"neighbours_A": {"Mo": [2.75, 2.75, 2.75, 2.75, 2.75, 2.75, 2.75, 2.75, 3.15, 3.15, 3.15, 3.15, 3.15, 3.16]}, "next_atom_beyond_those_A": 4.46, "Voronoi_volume_A3": 15.9, "from_the_nearest_Mo_site_A": 0.0, "Bader_charge_e": 0.61}, "over_the_lowest_form_eV": {"r²SCAN": 0.0}}], "lowest_form_over_the_lowest_state_of_Ta_here_eV": {"r²SCAN": 0.0, "PBEsol": 0.0, "RPBE": 0.0}}, {"defect": "Ta in place of Mo, with one Mo vacancy", "searched": {"PET-MAD": {"starts": 25, "forms": 6, "paths": 16}, "r²SCAN": {"forms": 5, "paths": 3, "further_tops_looked_at": 1}}, "forms": [{"form": "A", "Ta": {"neighbours_A": {"Mo": [2.75, 2.75, 2.75, 2.75, 2.75, 2.75, 2.76, 2.77, 3.15, 3.15, 3.15, 3.15, 3.16, 3.16]}, "next_atom_beyond_those_A": 4.46, "Voronoi_volume_A3": 16.0, "from_the_nearest_Mo_site_A": 0.0, "Bader_charge_e": 0.61}, "emptiest_Mo_site_before_it_was_emptied": {"neighbours_A": {"Mo": [2.73, 2.73, 2.73, 2.73, 2.73, 2.73, 2.73, 2.73, 3.15, 3.15, 3.15, 3.15, 3.15, 3.15]}, "next_atom_beyond_those_A": 4.46, "Voronoi_volume_A3": 15.6}, "nearest_atom_to_that_site_now_A": 2.7, "Ta_to_that_A": 5.22, "over_the_lowest_form_eV": {"r²SCAN": 0.0}}, {"form": "B", "Ta": {"neighbours_A": {"Mo": [2.75, 2.75, 2.75, 2.75, 2.75, 2.75, 2.76, 2.76, 3.15, 3.15, 3.15, 3.15, 3.16, 3.16]}, "next_atom_beyond_those_A": 4.45, "Voronoi_volume_A3": 15.9, "from_the_nearest_Mo_site_A": 0.01, "Bader_charge_e": 0.62}, "emptiest_Mo_site_before_it_was_emptied": {"neighbours_A": {"Mo": [2.73, 2.73, 2.73, 2.73, 2.73, 2.73, 2.73, 2.73, 3.15, 3.15, 3.15, 3.15, 3.15, 3.15]}, "next_atom_beyond_those_A": 4.46, "Voronoi_volume_A3": 15.6}, "nearest_atom_to_that_site_now_A": 2.7, "Ta_to_that_A": 4.44, "over_the_lowest_form_eV": {"r²SCAN": 0.01}}, {"form": "C", "Ta": {"neighbours_A": {"Mo": [2.75, 2.75, 2.75, 2.75, 2.75, 2.75, 2.76, 2.76, 3.15, 3.15, 3.15, 3.16, 3.16, 3.16]}, "next_atom_beyond_those_A": 4.45, "Voronoi_volume_A3": 16.0, "from_the_nearest_Mo_site_A": 0.01, "Bader_charge_e": 0.61}, "emptiest_Mo_site_before_it_was_emptied": {"neighbours_A": {"Mo": [2.73, 2.73, 2.73, 2.73, 2.73, 2.73, 2.73, 2.73, 3.15, 3.15, 3.15, 3.15, 3.15, 3.15]}, "next_atom_beyond_those_A": 4.46, "Voronoi_volume_A3": 15.6}, "nearest_atom_to_that_site_now_A": 2.68, "Ta_to_that_A": 5.45, "over_the_lowest_form_eV": {"r²SCAN": 0.05}}, {"form": "D", "Ta": {"neighbours_A": {"Mo": [2.73, 2.73, 2.73, 2.76, 2.77, 2.77, 2.82, 3.1, 3.1, 3.1, 3.19, 3.19, 3.19]}, "next_atom_beyond_those_A": 4.37, "Voronoi_volume_A3": 17.7, "from_the_nearest_Mo_site_A": 0.08, "Bader_charge_e": 0.65}, "emptiest_Mo_site_before_it_was_emptied": {"neighbours_A": {"Mo": [2.73, 2.73, 2.73, 2.73, 2.73, 2.73, 2.73, 2.73, 3.15, 3.15, 3.15, 3.15, 3.15, 3.15]}, "next_atom_beyond_those_A": 4.46, "Voronoi_volume_A3": 15.6}, "nearest_atom_to_that_site_now_A": 2.65, "Ta_to_that_A": 2.65, "over_the_lowest_form_eV": {"r²SCAN": 0.06}}], "lowest_form_over_the_lowest_state_of_Ta_here_eV": {"r²SCAN": 3.06, "PBEsol": 2.98, "RPBE": 2.76}, "main_hops": [{"hop": 1, "between_forms": ["D", "D"], "atoms_that_move_A": [["Ta", 2.56]], "Ta_at_the_top": {"neighbours_A": {"Mo": [2.7, 2.7, 2.7, 2.7, 2.7, 2.7]}, "next_atom_beyond_those_A": 3.39, "Voronoi_volume_A3": 19.8, "Bader_charge_e": 0.66}, "top_over_its_two_ends_eV": {"r²SCAN": [1.34, 1.34]}, "top_over_the_lowest_form_eV": {"r²SCAN": 1.4}}, {"hop": 2, "between_forms": ["B", "D"], "atoms_that_move_A": [["Mo", 2.68]], "Mo_at_the_top": {"neighbours_A": {"Mo": [2.65, 2.66, 2.66, 2.7, 2.71, 2.71]}, "next_atom_beyond_those_A": 3.19, "Voronoi_volume_A3": 19.3, "Bader_charge_e": 0.11}, "top_over_its_two_ends_eV": {"r²SCAN": [1.41, 1.37]}, "top_over_the_lowest_form_eV": {"r²SCAN": 1.42}}], "lowest_route_in_any_direction": {"hops_in_a_repeat": 7, "repeat_A": 2.74, "highest_hop": 2, "migration_barrier_eV": {"r²SCAN": 1.42, "PBEsol": 1.32, "RPBE": 1.26}}}, {"defect": "Ta as an interstitial, or on a site beside an interstitial Mo atom", "not_calculated": "The learned potential put this defect's forms, and any routes that it found, over 1 eV above another's."}], "at_the_interface": [{"defect": "Ta on a site", "searched": {"PET-MAD": {"starts": 27, "forms": 11}, "r²SCAN": {"forms": 6}}, "forms": [{"form": "A", "Ta": {"height_A": -0.98, "neighbours_A": {"C": [2.54], "Si": [2.61, 2.68, 2.73], "Mo": [2.66, 2.87, 2.97, 3.01, 3.04, 3.08, 3.15, 3.23, 3.3, 3.3]}, "next_atom_beyond_those_A": 3.96, "Voronoi_volume_A3": 17.1, "from_the_nearest_Mo_site_A": 0.03, "Bader_charge_e": 0.81}, "over_the_lowest_form_eV": {"r²SCAN": 0.0}}, {"form": "B", "Ta": {"height_A": -0.99, "neighbours_A": {"C": [2.54], "Mo": [2.57, 2.97, 2.99, 3.01, 3.05, 3.07, 3.18, 3.22, 3.23, 3.23], "Si": [2.59, 2.67, 2.74]}, "next_atom_beyond_those_A": 3.94, "Voronoi_volume_A3": 16.9, "from_the_nearest_Mo_site_A": 0.03, "Bader_charge_e": 0.83}, "over_the_lowest_form_eV": {"r²SCAN": 0.08}}], "lowest_form_over_the_lowest_state_of_Ta_here_eV": {"r²SCAN": 0.0, "PBEsol": 0.0, "RPBE": 0.0}}, {"defect": "Ta in place of Mo, with one Mo vacancy", "searched": {"PET-MAD": {"starts": 249, "forms": 229, "paths": 751}, "r²SCAN": {"forms": 36, "paths": 34, "further_tops_looked_at": 58}}, "forms": [{"form": "A", "Ta": {"height_A": -2.84, "neighbours_A": {"Mo": [2.74, 2.76, 2.79, 2.79, 2.95, 2.98, 3.18, 3.19, 3.29, 3.35, 3.37]}, "next_atom_beyond_those_A": 3.51, "Voronoi_volume_A3": 21.5, "from_the_nearest_Mo_site_A": 0.41, "Bader_charge_e": 0.74}, "emptiest_Mo_site_before_it_was_emptied": {"height_A": -0.94, "neighbours_A": {"Mo": [2.45, 2.75, 3.0, 3.02, 3.05], "Si": [2.52, 2.62, 2.75], "C": [2.53]}, "next_atom_beyond_those_A": 3.13, "Voronoi_volume_A3": 16.7}, "nearest_atom_to_that_site_now_A": 2.04, "Ta_to_that_A": 2.04, "over_the_lowest_form_eV": {"r²SCAN": 0.0}}, {"form": "B", "Ta": {"height_A": -0.99, "neighbours_A": {"Mo": [2.51, 2.81, 3.0, 3.01, 3.08], "C": [2.54], "Si": [2.61, 2.64, 2.79]}, "next_atom_beyond_those_A": 3.19, "Voronoi_volume_A3": 17.5, "from_the_nearest_Mo_site_A": 0.11, "Bader_charge_e": 0.86}, "emptiest_Mo_site_before_it_was_emptied": {"height_A": -0.94, "neighbours_A": {"Mo": [2.45, 2.75, 3.0, 3.02, 3.05], "Si": [2.52, 2.62, 2.75], "C": [2.53]}, "next_atom_beyond_those_A": 3.13, "Voronoi_volume_A3": 16.7}, "nearest_atom_to_that_site_now_A": 2.21, "Ta_to_that_A": 5.35, "over_the_lowest_form_eV": {"r²SCAN": 0.46}}, {"form": "C", "Ta": {"height_A": -0.95, "neighbours_A": {"C": [2.49], "Si": [2.62, 2.63, 2.65], "Mo": [2.63, 2.68]}, "next_atom_beyond_those_A": 2.99, "Voronoi_volume_A3": 17.5, "from_the_nearest_Mo_site_A": 0.17, "Bader_charge_e": 0.85}, "emptiest_Mo_site_before_it_was_emptied": {"height_A": -0.94, "neighbours_A": {"Mo": [2.46, 2.75, 2.91, 3.08, 3.08], "C": [2.53], "Si": [2.56, 2.59, 2.7]}, "next_atom_beyond_those_A": 3.13, "Voronoi_volume_A3": 16.5}, "nearest_atom_to_that_site_now_A": 2.26, "Ta_to_that_A": 3.26, "over_the_lowest_form_eV": {"r²SCAN": 0.59}}, {"form": "D", "Ta": {"height_A": -0.97, "neighbours_A": {"C": [2.51], "Mo": [2.64, 2.69], "Si": [2.66, 2.66, 2.66]}, "next_atom_beyond_those_A": 2.97, "Voronoi_volume_A3": 17.1, "from_the_nearest_Mo_site_A": 0.14, "Bader_charge_e": 0.84}, "emptiest_Mo_site_before_it_was_emptied": {"height_A": -0.94, "neighbours_A": {"Mo": [2.46, 2.75, 2.91, 3.08, 3.08], "C": [2.53], "Si": [2.56, 2.59, 2.7]}, "next_atom_beyond_those_A": 3.13, "Voronoi_volume_A3": 16.5}, "nearest_atom_to_that_site_now_A": 2.24, "Ta_to_that_A": 5.36, "over_the_lowest_form_eV": {"r²SCAN": 0.64}}, {"form": "E", "Ta": {"height_A": -0.98, "neighbours_A": {"C": [2.53], "Mo": [2.54, 2.81, 2.95, 3.06, 3.12], "Si": [2.61, 2.63, 2.74]}, "next_atom_beyond_those_A": 3.18, "Voronoi_volume_A3": 18.0, "from_the_nearest_Mo_site_A": 0.09, "Bader_charge_e": 0.86}, "emptiest_Mo_site_before_it_was_emptied": {"height_A": -0.95, "neighbours_A": {"C": [2.52], "Si": [2.58, 2.63, 2.64], "Mo": [2.61, 2.63]}, "next_atom_beyond_those_A": 2.96, "Voronoi_volume_A3": 16.7}, "nearest_atom_to_that_site_now_A": 2.5, "Ta_to_that_A": 3.01, "over_the_lowest_form_eV": {"r²SCAN": 0.96}}, {"form": "F", "Ta": {"height_A": -3.08, "neighbours_A": {"Mo": [2.7, 2.76, 2.77, 2.78, 2.81, 2.81, 2.92, 3.04, 3.04, 3.13, 3.33, 3.38]}, "next_atom_beyond_those_A": 3.79, "Voronoi_volume_A3": 18.6, "from_the_nearest_Mo_site_A": 0.33, "Bader_charge_e": 0.7}, "emptiest_Mo_site_before_it_was_emptied": {"height_A": -3.16, "neighbours_A": {"Mo": [2.61, 2.66, 2.68, 2.75, 2.75, 2.76, 2.78, 2.87, 3.09, 3.13, 3.16, 3.18, 3.21]}, "next_atom_beyond_those_A": 4.12, "Voronoi_volume_A3": 15.9}, "nearest_atom_to_that_site_now_A": 2.26, "Ta_to_that_A": 2.36, "over_the_lowest_form_eV": {"r²SCAN": 2.01}}, {"form": "G", "Ta": {"height_A": -3.1, "neighbours_A": {"Mo": [2.73, 2.77, 2.77, 2.77, 2.82, 2.85, 2.88, 3.03, 3.05, 3.16, 3.27, 3.31, 3.38]}, "next_atom_beyond_those_A": 3.73, "Voronoi_volume_A3": 17.9, "from_the_nearest_Mo_site_A": 0.34, "Bader_charge_e": 0.68}, "emptiest_Mo_site_before_it_was_emptied": {"height_A": -3.16, "neighbours_A": {"Mo": [2.63, 2.66, 2.68, 2.69, 2.76, 2.76, 2.78, 2.97, 2.99, 3.13, 3.19, 3.2, 3.22]}, "next_atom_beyond_those_A": 3.95, "Voronoi_volume_A3": 15.9}, "nearest_atom_to_that_site_now_A": 1.56, "Ta_to_that_A": 2.35, "host_atoms_well_off_their_sites": 1, "over_the_lowest_form_eV": {"r²SCAN": 2.07}}, {"form": "H", "Ta": {"height_A": -0.96, "neighbours_A": {"C": [2.51], "Mo": [2.52, 2.84, 2.98, 2.99, 3.12], "Si": [2.61, 2.62, 2.75]}, "next_atom_beyond_those_A": 3.22, "Voronoi_volume_A3": 17.2, "from_the_nearest_Mo_site_A": 0.16, "Bader_charge_e": 0.85}, "emptiest_Mo_site_before_it_was_emptied": {"height_A": -3.16, "neighbours_A": {"Mo": [2.61, 2.66, 2.68, 2.75, 2.75, 2.76, 2.78, 2.87, 3.09, 3.13, 3.16, 3.18, 3.21]}, "next_atom_beyond_those_A": 4.12, "Voronoi_volume_A3": 15.9}, "nearest_atom_to_that_site_now_A": 2.32, "Ta_to_that_A": 5.54, "over_the_lowest_form_eV": {"r²SCAN": 2.21}}, {"form": "I", "Ta": {"height_A": -1.0, "neighbours_A": {"C": [2.53], "Si": [2.65, 2.67, 2.68], "Mo": [2.68, 2.75, 2.95, 3.03, 3.04, 3.09, 3.12, 3.2, 3.22, 3.3]}, "next_atom_beyond_those_A": 4.0, "Voronoi_volume_A3": 16.7, "from_the_nearest_Mo_site_A": 0.08, "Bader_charge_e": 0.84}, "emptiest_Mo_site_before_it_was_emptied": {"height_A": -3.17, "neighbours_A": {"Mo": [2.5, 2.71, 2.72, 2.74, 2.75, 2.78, 2.8, 3.02, 3.02, 3.13, 3.16, 3.2, 3.22]}, "next_atom_beyond_those_A": 3.96, "Voronoi_volume_A3": 16.0}, "nearest_atom_to_that_site_now_A": 1.64, "Ta_to_that_A": 3.9, "host_atoms_well_off_their_sites": 2, "over_the_lowest_form_eV": {"r²SCAN": 2.28}}], "main_hops": [{"hop": 1, "between_forms": ["G", "F"], "atoms_that_move_A": [["Ta", 2.04], ["Mo", 1.21]], "Ta_at_the_top": {"height_A": -3.08, "neighbours_A": {"Mo": [2.64, 2.7, 2.72, 2.77, 2.78, 2.82, 3.06, 3.19, 3.2]}, "next_atom_beyond_those_A": 3.38, "Voronoi_volume_A3": 19.2, "Bader_charge_e": 0.66}, "top_over_its_two_ends_eV": {"r²SCAN": [0.43, 0.49]}, "top_over_the_lowest_form_eV": {"r²SCAN": 2.5}}, {"hop": 2, "between_forms": ["C", "E"], "atoms_that_move_A": [["Ta", 3.18]], "Ta_at_the_top": {"height_A": -1.2, "neighbours_A": {"Mo": [2.46], "Si": [2.47]}, "next_atom_beyond_those_A": 2.78, "Voronoi_volume_A3": 19.4, "Bader_charge_e": 0.66}, "top_over_its_two_ends_eV": {"r²SCAN": [1.98, 1.6]}, "top_over_the_lowest_form_eV": {"r²SCAN": 2.56}}, {"hop": 3, "between_forms": ["one that isn't listed", "F"], "atoms_that_move_A": [["Mo", 2.14], ["Mo", 2.09]], "Mo_at_the_top": {"height_A": -3.08, "neighbours_A": {"Mo": [2.51, 2.67, 2.68, 2.71, 2.74, 2.75, 2.87]}, "next_atom_beyond_those_A": 3.22, "Voronoi_volume_A3": 18.1, "Bader_charge_e": 0.07}, "top_over_the_lowest_form_eV": {"r²SCAN": 2.57}}, {"hop": 4, "between_forms": ["I", "D"], "atoms_that_move_A": [["Mo", 2.36], ["Mo", 2.24], ["Mo", 1.04]], "Mo_at_the_top": {"height_A": -3.1, "neighbours_A": {"Mo": [2.51, 2.54, 2.66, 2.7, 2.75, 2.77]}, "next_atom_beyond_those_A": 3.1, "Voronoi_volume_A3": 18.4, "Bader_charge_e": 0.09}, "top_over_its_two_ends_eV": {"r²SCAN": [0.37, 2.02]}, "top_over_the_lowest_form_eV": {"r²SCAN": 2.65}}, {"hop": 5, "between_forms": ["one that isn't listed", "H"], "atoms_that_move_A": [["Mo", 2.22]], "Mo_at_the_top": {"height_A": -3.05, "neighbours_A": {"Mo": [2.61, 2.63, 2.72, 2.74, 2.77, 2.81, 3.05, 3.15, 3.23, 3.27]}, "next_atom_beyond_those_A": 3.45, "Voronoi_volume_A3": 18.8, "Bader_charge_e": 0.12}, "top_over_the_lowest_form_eV": {"r²SCAN": 2.67}}, {"hop": 6, "between_forms": ["one that isn't listed", "one that isn't listed"], "atoms_that_move_A": [["Mo", 2.27], ["Mo", 2.15]], "Mo_at_the_top": {"height_A": -3.06, "neighbours_A": {"Mo": [2.51, 2.65, 2.68, 2.7, 2.77, 2.81, 2.82]}, "next_atom_beyond_those_A": 3.13, "Voronoi_volume_A3": 18.0, "Bader_charge_e": 0.08}, "top_over_the_lowest_form_eV": {"r²SCAN": 2.72}}, {"hop": 7, "between_forms": ["H", "B"], "atoms_that_move_A": [["Mo", 2.22], ["Mo", 2.12]], "Mo_at_the_top": {"height_A": -3.07, "neighbours_A": {"Mo": [2.5, 2.64, 2.67, 2.7, 2.75, 2.79, 2.84]}, "next_atom_beyond_those_A": 3.18, "Voronoi_volume_A3": 18.0, "Bader_charge_e": 0.1}, "top_over_its_two_ends_eV": {"r²SCAN": [0.52, 2.26]}, "top_over_the_lowest_form_eV": {"r²SCAN": 2.73}}], "lowest_route_along_[-111]": {"hops_in_a_repeat": 21, "repeat_A": {"[-111]": 5.46, "[1-12]": 0.0}, "highest_hop": 4, "migration_barrier_eV": {"r²SCAN": 2.65, "PBEsol": 2.45, "RPBE": 2.36}}, "lowest_route_along_[1-12]": {"hops_in_a_repeat": 21, "repeat_A": {"[-111]": 2.73, "[1-12]": 7.72}, "highest_hop": 7, "migration_barrier_eV": {"r²SCAN": 2.73, "PBEsol": 2.46, "RPBE": 2.41}}}, {"defect": "Ta as an interstitial, or on a site beside an interstitial Mo atom", "searched": {"PET-MAD": {"starts": 268, "forms": 110, "paths": 1572}, "r²SCAN": {"forms": 33, "paths": 21, "further_tops_looked_at": 27}}, "forms": [{"form": "A", "Ta": {"height_A": -0.99, "neighbours_A": {"C": [2.56], "Mo": [2.61, 2.92, 2.93, 2.96, 2.97, 3.15, 3.22, 3.22], "Si": [2.65, 2.72, 2.81]}, "next_atom_beyond_those_A": 3.28, "Voronoi_volume_A3": 17.1, "from_the_nearest_Mo_site_A": 0.05, "Bader_charge_e": 0.85}, "Mo_atom_farthest_off_a_site": {"height_A": -1.28, "neighbours_A": {"Mo": [2.55, 2.55, 2.62, 2.63, 2.63, 2.96, 3.08], "Si": [2.7, 2.86, 2.93]}, "next_atom_beyond_those_A": 3.22, "Voronoi_volume_A3": 15.3, "from_the_nearest_Mo_site_A": 1.68}, "Ta_to_that_A": 3.22, "host_atoms_well_off_their_sites": 3, "over_the_lowest_form_eV": {"r²SCAN": 0.0}}, {"form": "B", "Ta": {"height_A": -1.0, "neighbours_A": {"C": [2.58], "Mo": [2.65, 2.93, 2.96, 2.98, 3.09, 3.11, 3.11, 3.18], "Si": [2.66, 2.72, 2.78]}, "next_atom_beyond_those_A": 3.3, "Voronoi_volume_A3": 17.6, "from_the_nearest_Mo_site_A": 0.1, "Bader_charge_e": 0.85}, "Mo_atom_farthest_off_a_site": {"height_A": -1.36, "neighbours_A": {"Si": [2.44], "Mo": [2.49, 2.54, 2.57, 2.58, 2.64]}, "next_atom_beyond_those_A": 2.94, "Voronoi_volume_A3": 15.3, "from_the_nearest_Mo_site_A": 1.35}, "Ta_to_that_A": 3.43, "host_atoms_well_off_their_sites": 2, "over_the_lowest_form_eV": {"r²SCAN": 0.06}}, {"form": "C", "Ta": {"height_A": -1.01, "neighbours_A": {"C": [2.59], "Mo": [2.59, 2.86, 2.99, 3.0, 3.01, 3.17, 3.2, 3.21], "Si": [2.63, 2.76, 2.78]}, "next_atom_beyond_those_A": 3.27, "Voronoi_volume_A3": 17.1, "from_the_nearest_Mo_site_A": 0.11, "Bader_charge_e": 0.84}, "Mo_atom_farthest_off_a_site": {"height_A": -1.38, "neighbours_A": {"Si": [2.44], "Mo": [2.5, 2.56, 2.56, 2.57, 2.64]}, "next_atom_beyond_those_A": 2.92, "Voronoi_volume_A3": 15.3, "from_the_nearest_Mo_site_A": 1.4}, "Ta_to_that_A": 3.17, "host_atoms_well_off_their_sites": 3, "over_the_lowest_form_eV": {"r²SCAN": 0.08}}, {"form": "D", "Ta": {"height_A": -0.91, "neighbours_A": {"C": [2.52], "Si": [2.56, 2.71, 2.73], "Mo": [2.58, 2.76, 2.78, 2.97, 3.03, 3.07, 3.09, 3.23, 3.23]}, "next_atom_beyond_those_A": 3.89, "Voronoi_volume_A3": 16.2, "from_the_nearest_Mo_site_A": 0.11, "Bader_charge_e": 0.8}, "Mo_atom_farthest_off_a_site": {"height_A": -1.38, "neighbours_A": {"Si": [2.44], "Mo": [2.48, 2.53, 2.55, 2.56, 2.65, 2.91, 2.98]}, "next_atom_beyond_those_A": 3.22, "Voronoi_volume_A3": 15.3, "from_the_nearest_Mo_site_A": 1.4}, "Ta_to_that_A": 4.88, "host_atoms_well_off_their_sites": 2, "over_the_lowest_form_eV": {"r²SCAN": 0.3}}, {"form": "E", "Ta": {"height_A": -1.21, "neighbours_A": {"Si": [2.57, 2.97], "Mo": [2.63, 2.67, 2.7, 2.71, 2.77, 2.99, 3.02, 3.15], "C": [3.22]}, "next_atom_beyond_those_A": 3.26, "Voronoi_volume_A3": 17.1, "from_the_nearest_Mo_site_A": 1.32, "Bader_charge_e": 0.61}, "Mo_atom_farthest_off_a_site": {"height_A": -1.26, "neighbours_A": {"Mo": [2.46, 2.6, 2.7, 2.75, 2.81, 2.98], "Si": [2.51], "Ta": [2.7]}, "next_atom_beyond_those_A": 3.11, "Voronoi_volume_A3": 15.9, "from_the_nearest_Mo_site_A": 1.61}, "Ta_to_that_A": 2.7, "host_atoms_well_off_their_sites": 3, "over_the_lowest_form_eV": {"r²SCAN": 1.95}}], "main_hops": [{"hop": 1, "between_forms": ["E", "one that isn't listed"], "atoms_that_move_A": [["Mo", 1.55], ["Ta", 1.19], ["Mo", 1.12], ["Mo", 1.0], ["Mo", 0.93], ["Mo", 0.92]], "Ta_at_the_top": {"height_A": -1.21, "neighbours_A": {"Si": [2.57, 2.97], "Mo": [2.63, 2.67, 2.7, 2.71, 2.77, 2.99, 3.02, 3.15], "C": [3.22]}, "next_atom_beyond_those_A": 3.26, "Voronoi_volume_A3": 17.1, "Bader_charge_e": 0.61}, "top": "Its higher end, as no barrier was found between the two.", "top_over_the_lowest_form_eV": {"r²SCAN": 1.95}}, {"hop": 2, "between_forms": ["E", "D"], "atoms_that_move_A": [["Mo", 1.56], ["Ta", 1.53], ["Mo", 1.47], ["Mo", 1.19], ["Mo", 1.12], ["Mo", 1.08]], "Ta_at_the_top": {"height_A": -1.18, "neighbours_A": {"Si": [2.53, 3.03], "Mo": [2.58, 2.59, 2.64, 2.76, 2.85, 2.9, 2.95], "C": [2.94]}, "next_atom_beyond_those_A": 3.34, "Voronoi_volume_A3": 16.9, "Bader_charge_e": 0.6}, "top_over_its_two_ends_eV": {"r²SCAN": [0.1, 1.75]}, "top_over_the_lowest_form_eV": {"r²SCAN": 2.05}}], "lowest_route_along_[-111]": {"hops_in_a_repeat": 12, "repeat_A": {"[-111]": 2.73, "[1-12]": 7.72}, "highest_hop": 2, "migration_barrier_eV": {"r²SCAN": 2.05, "PBEsol": 2.06, "RPBE": 1.98}}, "lowest_route_along_[1-12]": {"hops_in_a_repeat": 12, "repeat_A": {"[-111]": 2.73, "[1-12]": 7.72}, "highest_hop": 2, "migration_barrier_eV": {"r²SCAN": 2.05, "PBEsol": 2.06, "RPBE": 1.98}}}], "result": {"in the perfect crystal": {"carried_in_r²SCAN_by": "Ta in place of Mo, with one Mo vacancy", "activation_energy_eV": {"r²SCAN": 4.49, "PBEsol": 4.3, "RPBE": 4.02}}, "along [-111]": {"carried_in_r²SCAN_by": "Ta in place of Mo, with one Mo vacancy", "activation_energy_eV": {"r²SCAN": 3.51, "PBEsol": 3.34, "RPBE": 3.14}}, "along [1-12]": {"carried_in_r²SCAN_by": "Ta in place of Mo, with one Mo vacancy", "activation_energy_eV": {"r²SCAN": 3.58, "PBEsol": 3.35, "RPBE": 3.19}}, "segregation_energy_eV_negative_if_bound": {"r²SCAN": -0.1, "PBEsol": -0.07, "RPBE": -0.08}, "easiest_top_over_the_lowest_state_in_the_perfect_crystal_eV": {"r²SCAN": 3.41, "PBEsol": 3.27, "RPBE": 3.06}, "easiest_direction_less_the_perfect_crystal_eV": {"r²SCAN": -0.98, "PBEsol": -0.96, "RPBE": -0.88}, "agreement": "The methods agree on the sign. In r²SCAN, PBEsol and RPBE the activation energy is lower along the interface. They span 0.10 eV, or 10% of the largest.", "with_the_segregation_energy_counted": {"about": "That difference plus the segregation energy is the change in the activation energy of the flux of Ta, while it's dilute and in equilibrium with the perfect crystal. A strongly bound one soon fills its sites, and then gains less.", "easiest_direction_less_the_perfect_crystal_eV": {"r²SCAN": -1.08, "PBEsol": -1.03, "RPBE": -0.96}, "agreement": "The methods agree on the sign. In r²SCAN, PBEsol and RPBE that flux has a lower activation energy along the interface. They span 0.12 eV, or 11% of the largest."}, "log10_rates": {"about": "The common logarithm of (kT/h) exp(−E/kT), per second, with that activation energy as E. The prefactor is assumed, and entropies and correlation are left out, so it may be off by a few powers of ten.", "at_100_C": {"easiest direction": {"r²SCAN": -34.5, "PBEsol": -32.2, "RPBE": -29.5, "spread": 5.0}, "perfect crystal": {"r²SCAN": -47.8, "PBEsol": -45.2, "RPBE": -41.4, "spread": 6.4}}, "at_400_C": {"easiest direction": {"r²SCAN": -13.1, "PBEsol": -11.9, "RPBE": -10.4, "spread": 2.7}, "perfect crystal": {"r²SCAN": -20.5, "PBEsol": -19.0, "RPBE": -17.0, "spread": 3.5}}}}, "structures": {"of": "Ta in place of Mo, with one Mo vacancy, at the interface, relaxed in r²SCAN", "cell_A": [[-2.7286, 7.7175, 0.0], [-10.9142, 0.0, 0.0], [0.1092, -0.5503, 23.1472]], "interface_at_z_A": 11.57, "symbols": "Si Si Si Si Si Si Si Si Si Si C C C C C C C C C C Mo Mo Mo Mo Mo Mo Mo Mo Mo Mo Mo Mo Si Si Si Si Si Si Si Si Si Si C C C C C C C C C C Si Si Si Si Si Si Si Si Si Si C C C C C C C C C C Si Si Si Si Si Si Si Si Si Si C C C C C C C C C C Mo Mo Mo Mo Mo Mo Mo Mo Mo Mo Mo Mo Mo Mo Mo Mo Mo Mo Mo Mo Mo Mo Mo Mo Mo Mo Mo Mo Mo Mo Mo Mo Mo Mo Mo Mo Mo Mo Mo Mo Mo Mo Mo Mo Mo Mo Mo Mo Mo Mo Mo Mo Mo Mo Mo Mo Ta", "lowest_form_A": [[2.73, -4.57, 20.08], [2.73, -1.49, 20.02], [5.46, -6.15, 20.09], [5.44, -3.02, 20.08], [8.15, -7.68, 20.03], [8.19, -4.57, 20.08], [8.18, -1.49, 20.02], [10.92, -6.15, 20.09], [10.9, -3.02, 20.08], [2.69, -7.68, 20.03], [3.64, -3.02, 20.58], [6.36, -7.69, 20.55], [6.38, -4.57, 20.77], [6.39, -1.48, 20.67], [9.07, -6.13, 20.8], [9.09, -3.02, 20.58], [11.82, -7.69, 20.55], [11.84, -4.57, 20.77], [0.93, -1.48, 20.67], [3.62, -6.13, 20.8], [1.3, -2.69, 22.59], [3.32, -7.82, 22.62], [2.3, -5.28, 22.69], [4.06, -2.7, 22.7], [6.01, -7.83, 22.69], [5.06, -5.27, 22.64], [6.76, -2.69, 22.59], [8.78, -7.82, 22.62], [7.76, -5.28, 22.69], [9.51, -2.7, 22.7], [11.47, -7.83, 22.69], [10.52, -5.27, 22.64], [2.57, -7.61, 12.48], [2.6, -4.56, 12.52], [2.58, -1.46, 12.49], [5.35, -6.1, 12.51], [5.32, -3.0, 12.53], [8.1, -7.62, 12.56], [8.06, -4.53, 12.54], [8.09, -1.41, 12.47], [10.82, -6.11, 12.47], [10.76, -2.98, 12.52], [3.53, -6.09, 13.12], [3.51, -3.01, 13.13], [6.26, -7.64, 13.14], [6.25, -4.55, 13.14], [6.27, -1.45, 13.15], [9.0, -6.07, 13.13], [8.96, -2.98, 13.14], [11.72, -7.61, 13.14], [11.7, -4.54, 13.12], [0.78, -1.44, 13.12], [0.83, -1.46, 15.02], [3.56, -6.1, 15.02], [3.55, -3.01, 15.02], [6.29, -7.65, 15.03], [6.28, -4.56, 15.04], [6.3, -1.47, 15.03], [9.02, -6.09, 15.03], [9.01, -3.0, 15.03], [11.74, -7.64, 15.03], [11.74, -4.55, 15.02], [4.48, -7.64, 15.63], [4.47, -4.56, 15.64], [4.49, -1.48, 15.63], [7.21, -6.1, 15.64], [7.21, -3.02, 15.64], [9.94, -7.64, 15.64], [9.93, -4.55, 15.64], [9.94, -1.47, 15.64], [12.66, -6.1, 15.64], [1.75, -3.02, 15.62], [1.77, -3.03, 17.53], [4.51, -7.65, 17.53], [4.5, -4.56, 17.55], [4.5, -1.49, 17.54], [7.23, -6.11, 17.55], [7.23, -3.03, 17.54], [9.96, -7.65, 17.53], [9.96, -4.56, 17.55], [9.96, -1.48, 17.54], [12.68, -6.11, 17.55], [2.69, -1.48, 18.11], [5.41, -6.1, 18.17], [5.44, -3.03, 18.16], [8.17, -7.65, 18.14], [8.14, -4.58, 18.17], [8.15, -1.48, 18.11], [10.87, -6.1, 18.17], [10.9, -3.03, 18.16], [2.71, -7.65, 18.14], [2.69, -4.58, 18.17], [11.3, -3.44, 1.72], [10.42, -0.86, 1.74], [12.24, -6.0, 1.7], [3.11, -3.45, 1.68], [2.2, -0.88, 1.72], [4.05, -6.02, 1.73], [5.85, -3.43, 1.72], [4.97, -0.86, 1.74], [6.79, -6.0, 1.69], [8.57, -3.45, 1.69], [7.66, -0.88, 1.73], [9.51, -6.02, 1.73], [10.43, -4.75, 3.94], [9.52, -2.16, 3.97], [11.33, -7.32, 3.98], [2.23, -4.75, 3.94], [1.33, -2.17, 3.94], [3.14, -7.31, 3.95], [4.97, -4.74, 3.93], [4.06, -2.16, 3.95], [5.87, -7.31, 3.96], [7.7, -4.75, 3.96], [6.8, -2.17, 3.95], [8.61, -7.31, 3.95], [9.56, -6.06, 6.23], [8.64, -3.47, 6.16], [7.72, -0.88, 6.22], [12.25, -6.05, 6.21], [11.37, -3.49, 6.17], [10.44, -0.89, 6.19], [4.05, -6.02, 6.16], [3.18, -3.46, 6.15], [2.26, -0.89, 6.14], [6.8, -6.02, 6.15], [5.89, -3.47, 6.16], [5.0, -0.89, 6.17], [8.57, -7.34, 8.47], [7.73, -4.77, 8.43], [6.88, -2.27, 8.42], [10.43, -4.79, 8.45], [9.64, -2.21, 8.39], [3.18, -7.37, 8.39], [2.3, -4.77, 8.46], [1.45, -2.26, 8.4], [5.82, -7.27, 8.32], [4.97, -4.73, 8.42], [4.14, -2.12, 8.42], [8.82, -3.0, 10.61], [3.43, -3.06, 10.62], [6.14, -1.44, 10.65], [0.55, -1.4, 10.6], [6.52, -7.78, 10.61], [9.04, -6.01, 10.65], [3.62, -6.06, 10.62], [6.26, -4.51, 10.63], [11.71, -4.43, 10.64], [11.36, -7.35, 8.74]], "top_of_the_easiest_route_A": [[2.73, -4.57, 20.08], [2.73, -1.49, 20.02], [5.46, -6.15, 20.09], [5.44, -3.02, 20.08], [8.15, -7.68, 20.03], [8.19, -4.57, 20.08], [8.18, -1.49, 20.02], [10.92, -6.15, 20.09], [10.9, -3.02, 20.08], [2.69, -7.68, 20.03], [3.64, -3.02, 20.58], [6.36, -7.69, 20.55], [6.38, -4.57, 20.77], [6.39, -1.48, 20.67], [9.07, -6.13, 20.8], [9.09, -3.02, 20.58], [11.82, -7.69, 20.55], [11.84, -4.57, 20.77], [0.93, -1.48, 20.67], [3.62, -6.13, 20.8], [1.3, -2.69, 22.59], [3.32, -7.82, 22.62], [2.3, -5.28, 22.69], [4.06, -2.7, 22.7], [6.01, -7.83, 22.69], [5.06, -5.27, 22.64], [6.76, -2.69, 22.59], [8.78, -7.82, 22.62], [7.76, -5.28, 22.69], [9.51, -2.7, 22.7], [11.47, -7.83, 22.69], [10.52, -5.27, 22.64], [2.79, -7.75, 12.51], [2.76, -4.64, 12.5], [2.71, -1.56, 12.48], [5.48, -6.19, 12.53], [5.46, -3.03, 12.51], [8.22, -7.7, 12.56], [8.22, -4.62, 12.52], [8.22, -1.54, 12.52], [10.95, -6.2, 12.53], [10.94, -3.07, 12.47], [3.67, -6.19, 13.12], [3.66, -3.08, 13.13], [6.39, -7.73, 13.14], [6.39, -4.62, 13.11], [6.41, -1.52, 13.17], [9.13, -6.16, 13.15], [9.14, -3.08, 13.13], [11.88, -7.72, 13.15], [11.86, -4.63, 13.13], [0.94, -1.56, 13.16], [0.93, -1.54, 15.04], [3.65, -6.16, 15.03], [3.65, -3.07, 15.03], [6.38, -7.71, 15.03], [6.38, -4.61, 15.02], [6.39, -1.52, 15.05], [9.12, -6.15, 15.04], [9.12, -3.07, 15.03], [11.85, -7.7, 15.04], [11.84, -4.61, 15.02], [4.57, -7.69, 15.63], [4.57, -4.61, 15.63], [4.57, -1.53, 15.64], [7.29, -6.16, 15.63], [7.3, -3.08, 15.63], [10.03, -7.69, 15.64], [10.03, -4.61, 15.64], [10.03, -1.53, 15.64], [12.75, -6.16, 15.64], [1.84, -3.08, 15.64], [1.83, -3.06, 17.54], [4.56, -7.68, 17.54], [4.55, -4.6, 17.55], [4.56, -1.52, 17.55], [7.28, -6.14, 17.55], [7.29, -3.06, 17.54], [10.02, -7.68, 17.54], [10.01, -4.59, 17.56], [10.01, -1.52, 17.55], [12.74, -6.14, 17.55], [2.73, -1.51, 18.11], [5.46, -6.13, 18.17], [5.48, -3.06, 18.16], [8.21, -7.68, 18.14], [8.19, -4.61, 18.17], [8.19, -1.51, 18.11], [10.91, -6.13, 18.17], [10.94, -3.06, 18.16], [2.75, -7.68, 18.14], [2.74, -4.61, 18.17], [11.26, -3.41, 1.72], [10.37, -0.84, 1.73], [12.2, -5.98, 1.69], [3.07, -3.43, 1.68], [2.16, -0.86, 1.72], [4.01, -6.0, 1.73], [5.81, -3.41, 1.72], [4.92, -0.84, 1.74], [6.75, -5.98, 1.69], [8.53, -3.43, 1.68], [7.62, -0.86, 1.72], [9.47, -6.0, 1.73], [10.35, -4.69, 3.94], [9.43, -2.11, 3.96], [11.25, -7.27, 3.97], [2.15, -4.69, 3.94], [1.24, -2.13, 3.93], [3.05, -7.26, 3.93], [4.89, -4.7, 3.92], [3.98, -2.11, 3.94], [5.79, -7.27, 3.96], [7.62, -4.7, 3.94], [6.71, -2.13, 3.95], [8.52, -7.27, 3.94], [9.41, -5.98, 6.18], [8.54, -3.41, 6.15], [7.55, -0.82, 6.16], [12.13, -5.96, 6.17], [11.27, -3.37, 6.23], [10.32, -0.82, 6.17], [3.94, -5.96, 6.17], [3.05, -3.41, 6.1], [2.12, -0.79, 6.12], [6.68, -5.96, 6.14], [5.76, -3.4, 6.15], [4.83, -0.85, 6.22], [8.36, -7.33, 8.46], [7.66, -4.68, 8.33], [6.69, -2.21, 8.4], [11.12, -7.2, 8.44], [10.32, -4.64, 8.43], [9.4, -2.04, 8.36], [2.97, -7.32, 8.41], [2.15, -4.64, 8.46], [2.79, -2.02, 8.48], [5.65, -7.08, 8.46], [4.78, -4.61, 8.36], [9.04, -3.12, 10.6], [3.67, -3.15, 10.58], [6.45, -1.33, 10.63], [1.11, -1.58, 10.29], [6.53, -7.81, 10.68], [12.09, -7.82, 10.62], [9.2, -6.14, 10.6], [3.7, -6.19, 10.6], [11.82, -4.73, 10.66], [6.35, -4.62, 10.59]]}, "notes_on_the_results": {"doubts": ["For Ta as an interstitial, or on a site beside an interstitial Mo atom, at the interface: in this narrow cell it can travel through its periodic image, by a closed row of displaced atoms or by leaving a part of itself behind, which is no lone defect's route. Such forms, and the hops whose proposed paths do so, were set aside. ", "For Ta as an interstitial, or on a site beside an interstitial Mo atom, at the interface: its highest hop along [-111] moves 6 atoms at once, by 8.0 Å in all, in a cell only 8.2 Å wide, so its barrier may depend on that width.", "For Ta as an interstitial, or on a site beside an interstitial Mo atom, at the interface: its highest hop along [1-12] moves 6 atoms at once, by 8.0 Å in all, in a cell only 8.2 Å wide, so its barrier may depend on that width."]}, "run_times": ["search for forms and paths on the learned potential PET-MAD, 41 runs (127 to 151 atoms): 3 to 3,267 s each on 8 vCPUs (AMD EPYC, Intel Xeon).", "search for forms and paths on the learned potential PET-MAD, 3 runs (149 to 151 atoms): 2,828 to 7,332 s each on 16 vCPUs (AMD EPYC).", "force constants on the learned potential PET-MAD, from which DFT's optimiser starts, 36 runs (149 to 151 atoms): 33 to 243 s each on 8 vCPUs (AMD EPYC, Intel Xeon).", "r²SCAN relaxations of forms, paths and saddles in the DFT code, 47 runs (149 to 151 atoms): 12 to 233 s each on one H100.", "r²SCAN single point, with a search for lower electronic states, in the DFT code, 31 runs (127 to 151 atoms): 33 to 54 s each on one H100.", "PBEsol stresses of the perfect crystal, for its lattice, in the DFT code (1 atoms): 5 s on 16 vCPUs (AMD EPYC).", "PBEsol single point, with a search for lower electronic states, in the DFT code, 13 runs (127 to 151 atoms): 20 to 32 s each on one H100.", "RPBE stresses of the perfect crystal, for its lattice, in the DFT code (1 atoms): 4 s on 16 vCPUs (AMD EPYC).", "RPBE single point, with a search for lower electronic states, in the DFT code, 13 runs (127 to 151 atoms): 17 to 31 s each on one H100.", "r²SCAN single point, with a search for lower electronic states, in the DFT code (150 atoms): 35 s on one H200.", "PBEsol single point, with a search for lower electronic states, in the DFT code, 2 runs (128 to 150 atoms): 23 to 24 s each on one H200.", "RPBE single point, with a search for lower electronic states, in the DFT code, 2 runs (128 to 150 atoms): 18 to 21 s each on one H200.", "r²SCAN relaxations of forms, paths and saddles in the DFT code, 8 runs (127 to 128 atoms): 218 to 1,618 s each on 8 vCPUs (AMD EPYC, AMD EPYC 9755, Intel Xeon 6975P-C).", "r²SCAN single point, with a search for lower electronic states, in the DFT code (128 atoms): 265 s on 16 vCPUs (AMD EPYC)."]}